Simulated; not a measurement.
{"property": "capture of carriers at a defect's level", "host": "monoclinic HfO₂", "formula": "HfO2", "space_group": "P2_1/c", "defect": "an interstitial H next to an interstitial N", "symbol": "H_i–N_i", "level": "(+3/+2)", "series": ["Capture at the levels of H_i–N_i in monoclinic HfO₂", "Capture at the (+3/+2) level of H_i in monoclinic HfO₂, alone and with a neighbouring defect", "Capture at the (+3/+2) level of N_i in monoclinic HfO₂, alone and with a neighbouring defect"], "method": "Every value is calculated by DFT, and not measured, in our plane-wave PAW DFT code. Each is under its method's name: the screened hybrid HSE06; DD-r²SCAN, which is r²SCAN with a share of 1/ε∞ = 0.22 of unscreened exact exchange; the middle-range hybrid HISS; or plain r²SCAN, whose gap is too narrow. The cell has 144 sites, on r²SCAN's lattice, with one mean-value k-point and smooth cutoffs centred on 510 eV (HSE06 and HISS) and 540 eV (DD-r²SCAN and r²SCAN). Each charge's start came from a search of many sites, shapes and spins in r²SCAN and HSE06, on an earlier build. HSE06 relaxed those starts. To find two states that a downhill path joins, one charge's structure is then given the other charge and relaxed. Each method relaxed both states at those spins, and followed each along the line through the minima, with closed shells kept unpolarised. Lower electronic states were searched for at both minima's structures, and not at the other points. The points take a looser SCF tolerance than the default, which moved a test's energy by under 0.2 meV. Where the carrier leaves its orbital on the defect, the difference of the two curves is extended as a straight line. Levels have Kumagai and Oba's correction (Phys. Rev. B 89, 195205), and count from that method's own band edges. The ions beyond the cell are added, as a second vibration that a point charge displaces, to the relaxation energies, Huang–Rhys factors, light, barriers and cross-sections. Cross-sections follow Alkauskas, Yan and Van de Walle (Phys. Rev. B 90, 075202), on each method's anharmonic curves. All take HSE06's electron–phonon coupling with the bands within 26 meV of the edge, uncorrected for the cell's charge, and a point charge's Sommerfeld factor at HSE06's harmonic mean mass. That analysis is by our own code. There is no spin–orbit coupling, dispersion term, vibrational entropy or narrowing of the gap by vibrations.", "lab_check": {"result": "This kind missed most of the marks that were set before it was compared with measurements. Only its levels passed. The figures are HSE06's, mostly for Si, Ge and GaN, and no gate oxide or silicon nitride was checked.", "levels": "Passed in HSE06 and DD-r²SCAN, and missed in the other two. 55 of 57 were found, and missed by 0.13 eV on average (10% of the gap), and by up to 0.67. DD-r²SCAN's missed by 0.13, HISS's by 0.18 and r²SCAN's by 0.28. Differences within a host missed by 0.14 eV, which is 90% of their mean size, though those over 0.2 eV had the right sign in 93% of pairs. The only three in oxides (Ga₂O₃ and ZnO) were all about 0.4 eV too shallow (34 to 71% of their depth). HSE06's gaps of GaN and AlN are 8% too narrow, and the other hybrids' 5 to 16% too wide. Oxides' gaps may be further off.", "relaxation_energies": "Missed. 20 were too large by 0.17 eV on average (53% of the measured mean), as an offset and not a factor, and the other hybrids' were larger still. In GaN about 0.07 eV of that comes from how the measured ones are defined. Changes within a host were good to 28%, and those over 0.1 eV had the right sign in 96% of pairs. Ten phonon energies were 37% too low, largely as they leave out the ions beyond the cell.", "light": "Missed. All 16 energies were too low, by 0.45 eV on average (17%; DD-r²SCAN's missed by 12% and HISS's by 11%) and by up to 1.3 in ZnO, though changes over 0.2 eV within a host all had the right sign. Ten widths in GaN were within 11% on average, but their order was unreliable.", "cross_sections": "Missed badly. 30 of 44 got a value. The 16 that release under three times their relaxation energy were off by a median factor of 10, and by up to 10⁵. The other 14 were off by a median factor of about 6,000, and by up to 10¹⁰ or more, nearly all too low, as were all 7 at attractive centres.", "barriers": "Missed. The cross-sections' own had a value for only 11, which missed by 0.02 eV on average, or as much as their size. Of the 16 classical barriers on the curves, 8 were under 0.1 eV, and the rest were 0.12 to 2.3 eV. So a high barrier or a small cross-section here doesn't show that the real capture is slow."}, "known_error": "A random sample, of 69 levels of 25 defects, was repeated in HSE06 in a cell about twice as large, at one k-point. In gaps over 2 eV the levels moved by 0.3% of the gap on average, the relaxation energies by 1.5% of their mean and the barriers by 5% of theirs. In narrower gaps those were 1.3%, 7% and 27%, the last mostly in a few cases. Cross-sections typically moved under twofold, but at worst by over 10⁵ (in Ge). By the later, fuller set of those repeats, about one in nine distances between the minima, and one in seven Huang–Rhys factors, moved by 10% or more. Searching 26 crossings in all coordinates changed their barriers by about 20% of their mean, and lowered 5 by over 0.1 eV. In a small cell, VASP's HSE06 repeated 172 sums of the two relaxation energies to 0.3% of their mean in the wider gaps, and to 0.5% in the narrower. In one more it ended in another electronic state, and was 55% higher. A barrier that rests on an extended curve is rough. Searching 61 defects again, with three times the random moves, found a lower state at 7 of their 183 stable charges (4%).", "definitions": "Q is the mass-weighted distance along the straight line from the higher charge's minimum (x = 0) to the lower's (x = 1). A charge's relaxation energy is its energy at the other's structure above its own minimum. Its phonon energy is from the cell's curvature along Q about that minimum, and its Huang–Rhys factor counts the phonons in its relaxation. A barrier on the curves is the least classical energy at which the two states meet, with the carrier at its band's edge. Tunnelling or a crossing off the line can make a real activation energy far lower, and a repulsive centre's field adds to it. Marcus's is (released − λ)²/4λ, for the mean relaxation energy λ, where the two are within twofold. A capture is inverted if it releases more than the final charge's relaxation energy. Light's energies are vertical ones, between the level and that band's edge. They're given where they lie in the gap and both charges keep the carrier on the defect, and don't show that it glows. A width is at half height, for a Gaussian. It takes one vibration along the line for all those in the cell, and so is narrower than they would give wherever soft and stiff ones both take part. A cross-section is for direct capture by many phonons alone, into one final structure, and is the coefficient over √(3kT/m), with the density-of-states mass. It leaves out capture through excited or hydrogen-like states, other vibrations, Auger capture and light, so a real one can be far larger. The carrier is taken to be in its band, though many oxides trap holes by themselves. A host's atom between the sites, with an empty site beside it, has sometimes just swung aside by about 1 Å, with its bonds whole. A small v is a vacancy.", "notes_with_values_in_HSE06_unless_they_name_another_method": ["In this host HSE06 traps a hole with no defect, about 0.11 eV from its band's edge. So a defect binds one only by as much as its level is deeper than that.", "Some of these results are doubtful; see the notes after them."], "band_gap_eV": {"HSE06": 5.72, "DD-r²SCAN": 6.58, "HISS": 6.58, "r²SCAN": 4.59}, "level_above_valence_band_eV": {"HSE06": 1.83, "DD-r²SCAN": 2.31, "HISS": 2.44, "r²SCAN": 1.01}, "distance_between_the_minima_u½Å": {"HSE06": 3.54, "DD-r²SCAN": 3.52, "HISS": 3.56, "r²SCAN": 3.46}, "longest_move_of_an_atom_Å": {"HSE06": 0.39, "DD-r²SCAN": 0.4, "HISS": 0.39, "r²SCAN": 0.39}, "part_of_each_relaxation_energy_from_ions_beyond_the_cell_eV": 0.28, "states": [{"charge": 3, "net_spin_μB": 1, "structure_in_HSE06": "One N lies between the sites, with 2 O at 1.34 to 1.35 Å and 3 Hf at 2.40 to 2.92 Å. One H lies between the sites, with 1 O at 0.97 Å. Those two atoms are 3.51 Å apart.", "relaxation_is_a_rough_one_from_an_extended_curve_in": "r²SCAN", "relaxation_energy_eV": {"HSE06": 1.84, "DD-r²SCAN": 1.94, "HISS": 2.02, "r²SCAN": 1.69}, "phonon_energy_meV": {"HSE06": 30, "DD-r²SCAN": 31, "HISS": 32, "r²SCAN": 29}, "Huang_Rhys_factor": {"HSE06": 55.0, "DD-r²SCAN": 57.0, "HISS": 58.0, "r²SCAN": 51.0}}, {"charge": 2, "net_spin_μB": 0, "structure_in_HSE06": "One N lies between the sites, with 2 O at 1.43 to 1.47 Å and 2 Hf at 2.17 to 2.47 Å. One H lies between the sites, with 1 O at 0.97 Å. Those two atoms are 3.50 Å apart.", "relaxation_energy_eV": {"HSE06": 2.03, "DD-r²SCAN": 2.09, "HISS": 2.09, "r²SCAN": 1.97}, "phonon_energy_meV": {"HSE06": 47, "DD-r²SCAN": 47, "HISS": 48, "r²SCAN": 46}, "Huang_Rhys_factor": {"HSE06": 41.0, "DD-r²SCAN": 41.0, "HISS": 41.0, "r²SCAN": 40.0}}], "electron_capture": {"reaction": "H_i–N_i(+3) + e⁻ → H_i–N_i(+2)", "centre": "attractive", "energy_released_eV": {"HSE06": 3.89, "DD-r²SCAN": 4.27, "HISS": 4.13, "r²SCAN": 3.57}, "barrier_on_the_curves_eV": {"HSE06": "not found, as the level stops moving", "DD-r²SCAN": "not found, as the level stops moving", "HISS": "not found, as the level stops moving", "r²SCAN": "not found, as the level stops moving"}, "Marcus's_barrier_eV": {"HSE06": 0.49, "DD-r²SCAN": 0.63, "HISS": 0.52, "r²SCAN": 0.42}, "emitted_light_eV": {"HSE06": 1.85, "DD-r²SCAN": 2.18, "HISS": 2.04, "r²SCAN": 1.61}, "its_width_at_0_K_eV": {"HSE06": 0.48, "DD-r²SCAN": 0.49, "HISS": 0.48, "r²SCAN": 0.5}, "absorbed_light_that_frees_the_carrier_eV": {"DD-r²SCAN": 6.2, "HISS": 6.16}, "no_cross_section": "The curves give none."}, "hole_capture": {"reaction": "H_i–N_i(+2) + h⁺ → H_i–N_i(+3)", "centre": "repulsive", "energy_released_eV": {"HSE06": 1.83, "DD-r²SCAN": 2.31, "HISS": 2.44, "r²SCAN": 1.01}, "barrier_rests_on_an_extended_curve_in": "r²SCAN", "barrier_on_the_curves_eV": {"HSE06": 0.0, "DD-r²SCAN": 0.03, "HISS": 0.03, "r²SCAN": 0.09}, "Marcus's_barrier_eV": {"HSE06": 0.0, "DD-r²SCAN": 0.01, "HISS": 0.02, "r²SCAN": 0.09}, "emitted_light_eV": {"DD-r²SCAN": 0.38, "HISS": 0.42}, "absorbed_light_that_frees_the_carrier_eV": {"HSE06": 3.87, "DD-r²SCAN": 4.4, "HISS": 4.54, "r²SCAN": 2.98}, "doubts_on_the_cross_section": "A point charge overstates the repulsion of so heavy or weakly screened a carrier.", "direct_multiphonon_cross_section_at_300_K_cm²": {"HSE06": 1.8e-20, "DD-r²SCAN": 9.2e-21, "HISS": 8.1e-21, "r²SCAN": 7.9e-22}, "its_range_among_the_hybrids_in_decades": 0.3, "in_HSE06": {"coupling_eV_per_u½Å": 0.0081, "coupling_taken_at": "H_i–N_i(+3)", "Sommerfeld_factor_at_300_K": 6.9e-06, "coefficient_at_300_K_cm³_per_s": 1.2e-13, "cross_section_cm²": {"150 K": 5.6e-22, "450 K": 8.6e-20}, "its_activation_energy_near_300_K_eV": 0.11}}, "agreement_between_methods": {"the_level_lies": {"in the gap's lower half": "HSE06, DD-r²SCAN, HISS and r²SCAN"}, "the_electron's_capture_is": {"inverted": "HSE06, DD-r²SCAN, HISS and r²SCAN"}, "the_hole's_capture_is": {"not inverted": "HSE06 and r²SCAN", "inverted": "DD-r²SCAN and HISS"}, "range_of_λ_among_the_hybrids_as_percent_of_its_mean": 6}, "atoms_in_HSE06": {"orbital_that_takes_the_carrier": "By Löwdin's projections at x = 0.5 and one k-point, which can make like atoms differ, it has 55% on N1 (mostly p), 13% on O2 (mostly p), 11% on O3 (mostly p) and 7% on Hf3 (mostly d), and 1% on the half of the atoms that is furthest from the defect.", "bonds_and_near_distances_that_change_most_Å_from_+3_to_+2": ["Hf3–N1 2.601 → 2.170", "Hf5–N1 3.234 → 3.003", "Hf6–O2 2.504 → 2.322", "Hf4–N1 2.991 → 3.171", "O2–N1 1.338 → 1.474", "O3–Hf4 2.283 → 2.153"], "columns": "atom | place at x = 0, in Å from the defect's middle | move to x = 1, in Å | moments at x = 0 and 1, in μB | Bader charges likewise", "nearest_atoms": ["N1 | 0.27 1.41 -1.00 | 0.38 -0.02 0.12 | 0.58 0.00 | 0.22 -0.18", "H1 | -0.27 -1.41 1.00 | -0.01 -0.01 -0.03 | 0.00 0.00 | 0.61 0.61", "O1 | 0.04 -0.67 0.46 | 0.01 -0.01 -0.01 | 0.00 0.00 | -1.33 -1.33", "O2 | 0.56 0.56 -1.99 | -0.10 0.04 -0.12 | 0.16 0.00 | -0.87 -0.99", "O3 | 0.88 2.59 -1.27 | -0.01 0.16 -0.04 | 0.13 0.00 | -0.88 -0.95", "O4 | 0.70 -3.01 1.23 | 0.00 0.00 0.00 | 0.00 0.00 | -1.37 -1.37", "O5 | -1.67 -2.65 -0.43 | 0.01 0.01 -0.01 | 0.00 0.00 | -1.40 -1.40", "Hf1 | 2.03 -1.58 0.53 | 0.01 0.00 -0.01 | 0.00 0.00 | 2.77 2.77", "Hf2 | -1.04 1.16 0.98 | 0.06 0.01 -0.04 | 0.00 0.00 | 2.79 2.78", "O6 | -2.09 -2.55 2.16 | 0.00 0.00 0.00 | 0.00 0.00 | -1.41 -1.42", "O7 | -1.77 2.62 -0.41 | 0.02 -0.02 -0.03 | 0.02 0.00 | -1.39 -1.39", "O8 | 0.68 2.22 1.33 | -0.02 0.08 0.05 | 0.01 0.00 | -1.34 -1.33", "Hf3 | 2.60 1.46 -2.16 | -0.14 -0.05 0.08 | 0.01 0.00 | 2.75 2.71", "O9 | -0.29 0.43 2.86 | 0.02 0.00 -0.02 | 0.00 0.00 | -1.35 -1.36", "Hf4 | -0.74 4.15 -1.64 | 0.01 -0.01 -0.01 | 0.02 0.00 | 2.76 2.76", "Hf5 | 1.89 3.69 0.62 | -0.01 0.00 -0.03 | 0.01 0.00 | 2.78 2.78", "Hf6 | -0.19 1.12 -4.31 | 0.00 0.00 0.03 | 0.01 0.00 | 2.77 2.77"]}, "curves_in_HSE06": {"columns": "x | Q in u½Å | the cell's energy in eV above its own minimum, of H_i–N_i(+3) | of H_i–N_i(+2). Brackets mark a point that the curve leaves out, as one charge's electrons are changing their state there or before it, and a dash one that wasn't obtained.", "points": ["-1.14 | -4.04 | 2.611 | (4.287)", "-0.88 | -3.12 | 1.430 | (3.315)", "-0.63 | -2.21 | 0.650 | 2.700", "-0.33 | -1.16 | 0.158 | 2.249", "0.00 | 0.00 | 0.000 | 1.750", "0.25 | 0.88 | 0.080 | 1.225", "0.50 | 1.77 | 0.335 | 0.650", "0.75 | 2.65 | 0.811 | 0.186", "1.00 | 3.54 | 1.556 | 0.000", "1.22 | 4.33 | (2.393) | 0.178", "1.41 | 4.98 | – | 0.615", "1.60 | 5.67 | – | 1.410", "1.81 | 6.39 | – | 2.605"]}, "host_crystal": {"primitive_cell_Å": ["5.1136 0.0000 -0.0068", "0.0000 5.1816 0.0000", "-0.8647 0.0000 5.2237"], "supercell_matrix": [[-1, 2, -1], [1, 2, 1], [2, -1, -1]], "nearest_image_Å": 12.4, "means_over_directions_in_r²SCAN": {"optical_permittivity": 4.55, "static_permittivity": 17.6, "mean_longitudinal_optical_phonon_meV": 83}, "masses_of_one_band_and_valley_in_HSE06": {"electron": {"density_of_states": 1.6, "harmonic_mean": 1.3}, "hole": {"density_of_states": 3.1, "harmonic_mean": 2.7}}}, "notes_on_the_results": {"notes_with_values_in_HSE06_unless_they_name_another_method": ["This H_i–N_i(+2) lies 0.03 eV above the lowest that was found at that charge. The level between the two charges' lowest states is at 1.81 eV from the valence band's edge.", "In the search for starts this pair at +3 lay above its separated parts at every Fermi level, so there it isn't bound, and would last only while they can't move.", "In HSE06, DD-r²SCAN, HISS and r²SCAN the level stops moving along the line before it reaches the conduction band. An excited state, which an extended curve may follow, or other motions could still take it there, so this doesn't show that electrons are captured slowly."]}, "run_times": ["HSE06 relaxation and search for lower electronic states in our DFT code, 3 runs (146 atoms): 27 to 30 s each on one H200.", "HSE06 in our DFT code: both charges' relaxations, the points of both curves, and the searches for lower electronic states (146 atoms): 225 s on one H200.", "HSE06 relaxation of the perfect supercell, and band edges in the primitive cell, in our DFT code (144 atoms): 19 s on one H200.", "HSE06 electron–phonon couplings with the band edges in our DFT code (146 atoms): 150 s on one H200.", "DD-r²SCAN in our DFT code: both charges' relaxations, the points of both curves, and the searches for lower electronic states (146 atoms): 265 s on one H100.", "DD-r²SCAN relaxation of the perfect supercell, and band edges in the primitive cell, in our DFT code (144 atoms): 17 s on one H200.", "HISS in our DFT code: both charges' relaxations, the points of both curves, and the searches for lower electronic states (146 atoms): 260 s on one H200.", "HISS relaxation of the perfect supercell, and band edges in the primitive cell, in our DFT code (144 atoms): 49 s on one H200.", "r²SCAN in our DFT code: both charges' relaxations, the points of both curves, and the searches for lower electronic states (146 atoms): 833 s on 32 vCPUs (AMD EPYC).", "r²SCAN relaxation of the perfect supercell, and band edges in the primitive cell, in our DFT code (144 atoms): 20 s on 32 vCPUs (AMD EPYC)."]}